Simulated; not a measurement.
{"formula": "FeNb2O6", "space_group": "P4_2/mnm", "property": "phonon spectrum", "method": {"name": "harmonic phonons by finite displacements in r²SCAN+U", "program": "Our DFT code for the forces and phonopy 4.13 for the interpolation, with our own scripts for the force constants and sums", "known_error": "In our tests of r²SCAN, 11 of 136 crystals with a measured structure had an imaginary mode, and in 7 crystals whose lowest mode was at 20i to 73i cm⁻¹, VASP's lay within 9 cm⁻¹ of it."}, "notes": ["The force constants are from frozen waves at 8 distinct wavevectors, on a superlattice that is at least 9 Å across.", "Its magnetic state has less symmetry than its space group, as has any distortion that comes with it, which can split modes, and where it makes two kinds of one named point, the softer is listed.", "The LO–TO splitting is from Born charges and ε∞ found by perturbation theory in our DFT code with PBEsol+U, on the crystal as relaxed in PBEsol+U, with a U of 3.5 eV on Fe, so the longitudinal modes and the highest frequency are less sure than the rest.", "The zone's boundary is listed only where a wave doubles the cell.", "The dispersion's lines are in the reciprocal axes of the conventional cell, and run from Γ up to the wave that doubles the primitive cell. A point with * is interpolated, which is least sure for the lowest branches, and can make a real mode imaginary. At ζ = 0 the longitudinal modes have their shift for that direction. On a superlattice under 10 Å across, a low mode with * can be off by half or more, as one was in our test of HfVGe. The moments make some equivalent directions unlike. Each line is only one of those, and its indices don't say which.", "A negative frequency is an imaginary one.", "The remaining notes are on the crystal's structure and ground state.", "In our tests on oxides, the gap in r²SCAN with a U missed measured ones by 0.5 eV on average, and was about as often too wide as too narrow.", "r²SCAN+U can choose the wrong magnetic order, or give one to a crystal that really has none."], "caution": "Some of these results are doubtful; see the notes after them.", "structure": {"cell": {"a": 4.776, "c": 9.175}, "sites": [["Fe", "2a", 0, 0, 0], ["Nb", "4e", 0, 0, 0.3305], ["O", "4f", 0.311, 0.311, 0], ["O", "8j", 0.2934, 0.2934, 0.3209]], "relaxed_in": "r²SCAN+U (U = 2.5 eV on Fe)", "starting_structure": "a guess, made by putting other elements into another crystal's structure, and relaxing or resizing it with learned potentials"}, "values": {"has_imaginary_modes": true, "most_imaginary_frequency_cm-1": -102, "most_imaginary_at": "Z", "highest_frequency_cm-1": 858, "optical_frequencies_at_gamma_cm-1": [-100, -100, 123, 126, 126, 132, 151, 152, 172, 183, 184, 199, 199, 212, 226, 239, 245, 249, 249, 258, 280, 280, 295, 295, 302, 305, 390, 400, 404, 404, 406, 407, 417, 426, 426, 441, 488, 488, 505, 510, 522, 522, 523, 523, 553, 572, 642, 659, 662, 829, 858], "frequencies_at_zone_boundary_cm-1": {"Z": [-102, -102, 56, 56, 68, 68, 136, 136, 138, 138, 174, 174, 175, 175, 185, 185, 202, 202, 263, 263, 263, 263, 273, 273, 291, 291, 301, 301, 406, 406, 407, 407, 413, 413, 421, 421, 430, 430, 474, 474, 500, 500, 513, 513, 536, 536, 562, 562, 646, 646, 681, 681, 848, 848], "M": [-88, -88, 56, 56, 97, 97, 118, 118, 149, 149, 200, 200, 211, 211, 230, 230, 231, 231, 266, 266, 287, 287, 292, 292, 313, 313, 316, 316, 331, 331, 333, 333, 368, 368, 427, 427, 427, 427, 433, 433, 459, 459, 517, 517, 518, 518, 523, 523, 642, 642, 782, 782, 805, 805], "A": [-78, -78, 54, 54, 113, 113, 144, 144, 161, 161, 186, 186, 189, 189, 205, 205, 231, 231, 248, 248, 293, 293, 298, 298, 312, 312, 323, 323, 341, 341, 355, 355, 378, 378, 413, 413, 415, 415, 458, 458, 466, 466, 475, 475, 521, 521, 537, 537, 641, 641, 791, 791, 795, 795], "X": [-69, -69, 119, 120, 126, 126, 136, 137, 144, 144, 160, 160, 199, 199, 208, 209, 232, 232, 249, 249, 266, 266, 279, 279, 291, 291, 318, 318, 362, 362, 370, 370, 393, 393, 399, 399, 422, 422, 454, 454, 490, 490, 519, 520, 535, 535, 597, 597, 620, 620, 776, 776, 824, 824], "R": [-57, -57, 97, 97, 114, 114, 144, 144, 145, 145, 184, 184, 194, 194, 216, 216, 226, 226, 229, 229, 241, 241, 275, 275, 313, 313, 317, 317, 371, 371, 372, 372, 389, 389, 406, 406, 418, 418, 472, 472, 476, 476, 516, 516, 533, 533, 598, 598, 618, 618, 795, 795, 804, 804]}, "dispersion_cm-1": {"(ζ, 0, 0)": {"ζ = 0": [-100, -100, 0, 0, 0, 123, 126, 132, 135, 151, 152, 172, 184, 199, 199, 212, 226, 239, 245, 249, 249, 258, 278, 280, 295, 295, 302, 305, 343, 390, 400, 403, 404, 407, 407, 417, 427, 440, 441, 488, 505, 510, 511, 522, 522, 523, 553, 572, 642, 659, 662, 778, 829, 858], "ζ = 1/4*": [-91, -48, 59, 95, 113, 122, 126, 131, 152, 163, 165, 174, 175, 184, 199, 206, 217, 223, 247, 254, 264, 265, 273, 282, 289, 293, 304, 314, 358, 376, 379, 395, 405, 408, 408, 410, 413, 420, 453, 463, 492, 501, 510, 525, 528, 546, 561, 577, 630, 651, 712, 795, 816, 848], "ζ = 1/2": [-69, -69, 119, 120, 126, 126, 136, 137, 144, 144, 160, 160, 199, 199, 208, 209, 232, 232, 249, 249, 266, 266, 279, 279, 291, 291, 318, 318, 362, 362, 370, 370, 393, 393, 399, 399, 422, 422, 454, 454, 490, 490, 519, 520, 535, 535, 597, 597, 620, 620, 776, 776, 824, 824]}, "(ζ, ζ, 0)": {"ζ = 0": [-100, -100, 0, 0, 0, 123, 126, 132, 135, 151, 152, 172, 184, 199, 199, 212, 226, 239, 245, 249, 249, 258, 278, 280, 295, 295, 302, 305, 343, 390, 400, 403, 404, 407, 407, 417, 427, 440, 441, 488, 505, 510, 511, 522, 522, 523, 553, 572, 642, 659, 662, 778, 829, 858], "ζ = 1/4*": [-72, -71, 72, 75, 120, 123, 127, 131, 149, 161, 174, 176, 198, 211, 214, 220, 223, 230, 233, 262, 265, 266, 267, 286, 286, 303, 304, 310, 346, 363, 370, 383, 387, 394, 404, 419, 421, 422, 437, 475, 490, 496, 507, 523, 525, 533, 535, 582, 607, 653, 740, 800, 807, 844], "ζ = 1/2": [-88, -88, 56, 56, 97, 97, 118, 118, 149, 149, 200, 200, 211, 211, 230, 230, 231, 231, 266, 266, 287, 287, 292, 292, 313, 313, 316, 316, 331, 331, 333, 333, 368, 368, 427, 427, 427, 427, 433, 433, 459, 459, 517, 517, 518, 518, 523, 523, 642, 642, 782, 782, 805, 805]}, "(0, 0, ζ)": {"ζ = 0": [-100, -100, 0, 0, 0, 123, 126, 126, 132, 151, 152, 172, 183, 184, 199, 199, 212, 228, 239, 249, 249, 258, 280, 280, 295, 295, 302, 305, 390, 400, 403, 404, 407, 407, 417, 426, 427, 441, 488, 488, 494, 505, 522, 522, 523, 523, 553, 572, 642, 659, 662, 668, 836, 858], "ζ = 1/4*": [-101, -101, 31, 31, 72, 99, 99, 127, 144, 157, 162, 162, 187, 187, 196, 197, 201, 214, 232, 255, 255, 277, 278, 284, 290, 293, 293, 306, 396, 405, 405, 407, 410, 410, 415, 427, 427, 435, 482, 482, 496, 503, 515, 515, 532, 532, 556, 569, 643, 651, 674, 675, 840, 856], "ζ = 1/2": [-102, -102, 56, 56, 68, 68, 136, 136, 138, 138, 174, 174, 175, 175, 185, 185, 202, 202, 263, 263, 263, 263, 273, 273, 291, 291, 301, 301, 406, 406, 407, 407, 413, 413, 421, 421, 430, 430, 474, 474, 500, 500, 513, 513, 536, 536, 562, 562, 646, 646, 681, 681, 848, 848]}}, "density_of_states": {"bin_width_cm-1": 50, "percent_of_modes": [0, 3, 9, 10, 10, 11, 6, 9, 9, 7, 8, 3, 3, 1, 1, 3, 3, 0], "percent_imaginary": 3.7}, "mean_frequency_cm-1": null, "zero_point_energy_meV_per_atom": null, "vibrational_entropy_J_per_K_mol_atoms": null, "isochoric_heat_capacity_J_per_K_mol_atoms": null}, "ground_state": {"method": "r²SCAN+U", "program": "our DFT code", "energy_above_hull_meV_per_atom": 24, "magnetic_order": "antiferromagnetic"}, "notes_on_the_results": {"notes": ["There are imaginary modes at 8 of the 8 wavevectors that were calculated. The lowest calculated mode is 102i cm⁻¹ at Z. It has 76% of its kinetic energy on Nb and 21% on O, and moves the atoms mostly perpendicular to c. Nb moves furthest. So the crystal would distort at 0 K, unless zero-point motion prevents it. Heat can make such a structure stable, which harmonic phonons can't show.", "The optical frequencies at Γ are without the shift of the longitudinal modes, which takes none above the highest.", "The sums over the modes don't count as values, since they need every mode to be real. With every imaginary mode, which is 3.7% of all, taken as a real one of the same size, the sums over the zone give a mean frequency of 351 cm⁻¹, a zero-point energy of 65.3 meV per atom, and at 298 K an entropy of 19.7 and a heat capacity of 19.3 J/(K·mol of atoms).", "The forces are those of its calculated antiferromagnetic order at 0 K.", "The remaining notes are on the crystal's structure and ground state.", "The crystal lies 24 meV per atom above another structure of this formula, a measured one (COD 1008356) in space group Pbcn."]}, "run_times": {"this_property": ["Our DFT code, r²SCAN+U single point, 132 runs (spin-polarised): from 38 s (36 atoms, 64 k-points) to 4.5 min (72 atoms, 32 k-points) on 16 vCPUs (AMD EPYC), summing to 6.2 h.", "Our DFT code, PBEsol+U single point, 2 runs (36 atoms, 24 k-points, spin-polarised): 21 to 25 s each on 4 vCPUs (AMD EPYC).", "Our DFT code, PBEsol+U single point (36 atoms, 90 k-points, spin-polarised): 25 s on 16 vCPUs (AMD EPYC).", "Our DFT code, PBEsol+U search for the lowest filling of the orbitals (36 atoms, 12 k-points, spin-polarised, light settings): 2.1 min on 4 vCPUs (AMD EPYC).", "Our DFT code, PBEsol+U relaxation (36 atoms, 24 k-points, spin-polarised, 5 steps): 17 s on 16 vCPUs (AMD EPYC).", "Our DFT code, PBEsol+U single point with band energies, 2 runs (36 atoms, 90 k-points, spin-polarised): 32 s (bands at 18 k-points) and 68 s (bands at 56 k-points) on 16 vCPUs (AMD EPYC).", "Our DFT code, PBEsol+U DFPT permittivity and Born charges with their ground state (36 atoms, 60 k-points, further k-points of its own for the field's response, spin-polarised): 3.3 min on 16 vCPUs (AMD EPYC).", "phonopy, phonon spectrum and thermal properties from given force constants (18 atoms): 4 s on 4 vCPUs (AMD EPYC).", "phonopy, phonon density of states from given force constants (18 atoms): 2 s on 4 vCPUs (AMD EPYC).", "phonopy, phonon dispersion from given force constants (18 atoms): 2 s on 4 vCPUs (AMD EPYC).", "Together these used 101 vCPU-hours."]}}